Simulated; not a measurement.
{"formula": "SrSn4Te5", "space_group": "Immm", "property": "surface energy and band edges", "of": {"face": "(1 0 5)", "termination": "SrSn4Te5, with SrSn4Te5 at 3.21 Å beneath it as cut"}, "method": {"name": "r²SCAN+rVV10 on a slab, with HSE06 for the band edges that are marked so", "program": "dft", "known_error": "In our tests on ten faces, ionisation energies were on average 0.4 eV off in HSE06 and 0.8 in r²SCAN, and up to 1.1 and 1.7 too low (MgO), and seven faces' affinities 0.3 and 0.4 eV off on average, and up to 0.9 and 1.2; the surface energy is untested."}, "notes": ["The cut breaks 7.8 Sn–Te (3.16 to 3.23 Å) and 1.9 Sr–Te (3.30 Å) bonds per nm², for the two new faces together.", "The slab is bare and stoichiometric. A learned potential (PET-OMat) chose its cut and starting positions, from which r²SCAN+rVV10 relaxed it, with its middle held. A reconstruction may have been missed.", "The remaining notes are on the crystal's structure and ground state.", "The ground state's two gaps alone don't show whether spin–orbit coupling has inverted the bands.", "Without spin–orbit coupling, a narrow gap in r²SCAN+rVV10 of a compound of Sb, Te, Hg or Tl can be too wide as well as too narrow.", "With spin–orbit coupling a gap in r²SCAN+rVV10 is usually too narrow, unless the bands are inverted, so it needn't be nearer the real one than the gap without."], "caution": "Some of these results are doubtful; see the notes after them.", "values": {"surface_energy_J_per_m2": 0.33, "ionisation_energy_eV": 3.97, "electron_affinity_eV": 3.46, "ionisation_energy_hse06_eV": 4.05, "electron_affinity_hse06_eV": 3.36, "gap_at_face_eV": 0.5, "tensile_surface_stress_averaged_over_directions_N_per_m": -0.2, "outer_atoms_move_out_from_slab_middle_A": {"Te": 0.0, "Sn": -0.16, "Sr": 0.01}}, "structure": {"cell": {"a": 4.526, "b": 6.401, "c": 22.737}, "sites": [["Sr", "2a", 0, 0, 0], ["Sn", "4i", 0, 0, 0.2024], ["Sn", "4i", 0, 0, 0.3989], ["Te", "2d", 0.5, 0, 0.5], ["Te", "4j", 0.5, 0, 0.1054], ["Te", "4j", 0.5, 0, 0.3013]], "relaxed_in": "r²SCAN+rVV10", "starting_structure": "a calculated one from the Alexandria database", "slab": {"atoms": 60, "thickness_A": 19.2, "surface_cell": {"a": 6.4, "b": 16.36, "gamma": 101.3}}}, "ground_state": {"method": "r²SCAN+rVV10", "program": "dft", "energy_above_hull_meV_per_atom": 28, "magnetic_order": "none"}, "notes_on_the_results": {"notes": ["The final run, on a finer mesh than the relaxation's, leaves forces of up to 0.09 eV/Å, so the moves are rough.", "The values leave out spin–orbit coupling, which takes the crystal's gap from 0.50 to 0.32 eV, and can move both band edges. If it inverts the bands, the real face may have states that cross the gap."]}, "run_times": {"this_property": ["The learned potential PET-OMat, first guess at the structure, which DFT may not use (10 atoms): 10 s on 4 vCPUs (AMD EPYC).", "The learned potential PET-OMat, screening and relaxations of candidate slabs, 3 runs (at most 128 atoms): from 84 s (1 face) to 5.4 min (14 faces) on 16 vCPUs (AMD EPYC), summing to 8.4 min.", "r²SCAN+rVV10 relaxation in a fixed cell, 8 runs (cell with vacuum): from 44 s (40 atoms, 8 k-points, 4 steps) to 4.3 min (100 atoms, 4 k-points, 6 steps) on 16 vCPUs, summing to 15 min.", "r²SCAN+rVV10 single point, 15 runs: from 7 s (10 atoms, 110 k-points) to 4.6 min (80 atoms, 12 k-points, cell with vacuum) on 16 vCPUs, summing to 17 min.", "r²SCAN+rVV10 single point (10 atoms, 135 k-points): 30 s on 4 vCPUs (Intel Xeon).", "r²SCAN+rVV10 single point with band energies, 4 runs (cell with vacuum): from 2.5 min (50 atoms, 15 k-points, bands at 17 k-points) to 8.5 min (80 atoms, 12 k-points, bands at 14 k-points) on 16 vCPUs (Intel Xeon), summing to 22 min.", "r²SCAN+rVV10 single point with band energies (10 atoms, 64 k-points, bands at 1 k-point): 17 s on 4 vCPUs (Intel Xeon).", "HSE06 single point with band energies (10 atoms, 64 k-points, bands at 8 k-points): 31 s on 16 vCPUs (AMD EPYC).", "HSE06 single point, 4 runs (cell with vacuum): from 3.3 min (60 atoms, 3 k-points) to 11 min (60 atoms, 4 k-points) on 16 vCPUs, summing to 23 min.", "Together these used 23 vCPU-hours.", "These runs were for 4 cuts of its faces together."]}}